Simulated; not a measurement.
{"formula": "ZnIn2CrF6", "space_group": "I4/mmm", "property": "electric field gradients and quadrupole couplings", "method": {"name": "r²SCAN+U (U = 1 eV on Cr)", "program": "dft", "known_error": "In our tests on 74 crystals, none a known magnet or with a U, 83 quadrupole couplings lay typically 10% from the measured ones, but small ones can be far off, and in four salts with nearly degenerate d orbitals Fe's Mössbauer splittings were mostly 1.6 to 3 times too large."}, "notes": ["The gradients are for atoms at rest. Vzz is the tensor's principal value of largest size. A coupling is the size of eQVzz/h, for the isotope's tabulated quadrupole moment Q (Stone, IAEA, INDC(NDS)-0833, 2021). A site's number counts its element's sites in the structure's order.", "Spin–orbit coupling is left out, which can move the gradients at and beside In. In our tests it moved some heavy elements' by next to nothing, and Bi's in Bi₂Se₃ by over half.", "The gradients are those of the magnetic state, whose order, uneven filling of the orbitals or slight distortion can give a site a gradient or an asymmetry that the structure's symmetry forbids. Where it makes a site's atoms differ, the largest is given. An NQR line leaves out the hyperfine field of that order, which would split it.", "The remaining notes are on the crystal's structure and ground state.", "In our tests on five chlorides and bromides, the gap in r²SCAN with a U was up to 1.5 eV too narrow. We have tested no fluoride, whose gap may be several eV too narrow.", "r²SCAN+U can choose the wrong magnetic order, or give one to a crystal that really has none."], "caution": "The crystal's structure or ground state is in some doubt; see the notes after the results.", "structure": {"cell": {"a": 5.75, "c": 8.913}, "sites": [["Zn", "2a", 0, 0, 0], ["In", "4d", 0, 0.5, 0.25], ["Cr", "2b", 0, 0, 0.5], ["F", "4e", 0, 0, 0.222], ["F", "8h", 0.2554, 0.2554, 0]], "relaxed_in": "r²SCAN+U (U = 1 eV on Cr)", "starting_structure": "a calculated one from the Alexandria database"}, "values": {"sites": {"Zn": {"Vzz_1e21_V_per_m2": -4.55, "asymmetry": 0.0, "isotope": "67Zn", "quadrupole_coupling_size_MHz": 13.4, "highest_NQR_line_MHz": 4.03}, "In": {"Vzz_1e21_V_per_m2": 1.41, "asymmetry": 0.0, "Vzz_axis": "along c", "isotope": "115In", "quadrupole_coupling_size_MHz": 26.3, "highest_NQR_line_MHz": 4.39}, "Cr": {"Vzz_1e21_V_per_m2": -3.73, "asymmetry": 0.0, "isotope": "53Cr", "quadrupole_coupling_size_MHz": 13.5, "highest_NQR_line_MHz": 6.76}, "F1": {"Vzz_1e21_V_per_m2": 6.52, "asymmetry": 0.0}, "F2": {"Vzz_1e21_V_per_m2": 8.67, "asymmetry": 0.08}}}, "ground_state": {"method": "r²SCAN+U", "program": "dft", "energy_above_hull_meV_per_atom": 99, "magnetic_order": "ferromagnetic", "kind_of_order_is_decided_in_this_method": false}, "notes_on_the_results": {"notes": ["By Löwdin's projections, In's p orbital along the axis of Vzz holds 0.20 electrons, and the two across it 0.22 each on average. These counts move charge from anions to cations, so they compare only between sites with like neighbours, and to about 0.03 electron. In our tests an imbalance of under 0.2 electron followed the gradient poorly.", "The remaining notes are on the crystal's structure and ground state.", "The magnetic order is undecided, since the lowest states are too close to rank with confidence.", "The gap depends on the order: in r²SCAN+U and on the same k-points, another state, with opposed spins and no net moment, has a gap that is 0.15 eV wider.", "The electrons with a U may settle in several states, and this is the lowest that a search found in this cell."]}, "run_times": {"this_property": ["r²SCAN+U single point with electric field gradients (10 atoms, 8×8×8 k-mesh, spin-polarised): 36 s on 4 vCPUs (AMD EPYC).", "r²SCAN+U single point (10 atoms, 8×8×8 k-mesh, spin-polarised): 37 s on 4 vCPUs (AMD EPYC).", "Together these used 4.9 vCPU-minutes."]}}